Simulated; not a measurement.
{"formula": "AgAu2GeTe4", "space_group": "I-42m", "property": "plasma frequency and Fermi velocity", "method": {"name": "r²SCAN+rVV10", "program": "The DFT code and BoltzTraP2 26.3.1", "known_error": "In our tests on 28 metals, its plasma frequencies missed the measured ones by 13% in the median and were mostly too high, most of all in the magnets Fe and FeSn, at 1.7 and 2.6 times the measured."}, "notes": ["BoltzTraP2 interpolated the bands from 288 irreducible k-points. The sums over the Fermi surface are at 300 K, without spin–orbit coupling. The plasma frequency is Drude's, unscreened. All electrons are taken to have one mean free path λ, which isn't calculated. Correlations that make electrons heavier are left out."], "values": {"plasma_frequency_eV": 3.03, "rms_fermi_velocity_1e5_m_per_s": 4.48, "resistivity_times_mean_free_path_1e-16_ohm_m2": 27.0, "lowest_plasma_frequency_eV": 2.92, "highest_plasma_frequency_eV": 3.09, "resistivity_times_mean_free_path_along_best_axis_1e-16_ohm_m2": 25.5, "resistivity_times_mean_free_path_along_worst_axis_1e-16_ohm_m2": 30.8}, "structure": {"cell": {"a": 6.224, "c": 12.387}, "sites": [["Ag", "2a", 0, 0, 0], ["Au", "4d", 0, 0.5, 0.25], ["Ge", "2b", 0, 0, 0.5], ["Te", "8i", 0.2425, 0.2425, 0.3749]], "relaxed_in": "r²SCAN+rVV10", "starting_structure": "a calculated one from the Alexandria database"}, "ground_state": {"method": "r²SCAN+rVV10", "program": "dft", "energy_above_hull_meV_per_atom": 67, "magnetic_order": "none"}, "notes_on_the_results": {"notes": ["The plasma frequency is 3.09 eV in the ab plane and 2.92 along c, with a root mean square of 3.03. On their own k-mesh, these sums have 0.53 states per eV and atom at the Fermi level.", "The resistivity times λ is 25.5 × 10⁻¹⁶ Ω m² in the ab plane and 30.8 along c, with a harmonic mean of 27.0."]}, "run_times": {"this_property": ["r²SCAN+rVV10 single point with band energies (8 atoms, 200 k-points, bands at 46 k-points): 17 s on 4 vCPUs (AMD EPYC).", "r²SCAN+rVV10 single point with band energies, 4 runs (8 atoms, 200 k-points): from 13 s (bands at 89 k-points) to 41 s (bands at 320 k-points) on 16 vCPUs (AMD EPYC), summing to 2.0 min.", "BoltzTraP2, band interpolation and Boltzmann transport, 3 runs (8 atoms, 3 bands): from 3 s (46 irreducible k-points) to 3 s (288 irreducible k-points) on 4 vCPUs (Intel Xeon), summing to 9 s.", "Together these used 33 vCPU-minutes."]}}